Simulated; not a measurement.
{"formula": "Ca2Rh3Si5", "space_group": "C2/c", "property": "Bader charges", "method": {"name": "r²SCAN, with Bader's analysis of the density", "program": "our DFT code", "known_error": "In our tests on over 100 crystals, our DFT code's and VASP's mean charges of an element differed by 0.01 e in the median, and by about 0.3 e at most, in perchlorates, where our DFT code's match a calculation with all the electrons."}, "notes": ["Sites are numbered by element in the order of the structure's list, and are given only where an element's atoms differ by 0.05 e or more.", "A Bader charge is not an oxidation state: in a salt it's usually smaller, and in an alloy it also counts how the atoms share the space.", "Our own script averages the atoms' charges, and gives any maximum of the density on a bond between two like atoms of a non-metal or metalloid to those atoms.", "Electrons between the atoms, as in an electride, count as an atom's unless the density has a maximum there."], "values": {"mean_charges_e": {"Ca": 1.38, "Rh": -1.19, "Si": 0.16}, "charges_of_unlike_sites_e": {"Rh1": -0.93, "Rh2": -1.32, "Si1": 0.52, "Si2": -0.05, "Si3": 0.14, "Si4": 0.1}, "mean_basin_volumes_Å3": {"Ca": 12.4, "Rh": 20.5, "Si": 15.6}}, "structure": {"cell": {"a": 11.103, "b": 12.073, "c": 5.599, "beta": 118.87}, "sites": [["Ca", "8f", 0.2315, 0.1353, 0.2386], ["Rh", "4e", 0, 0.5022, 0.25], ["Rh", "8f", 0.0975, 0.1411, 0.6165], ["Si", "4e", 0, 0.0056, 0.25], ["Si", "4e", 0, 0.2828, 0.25], ["Si", "4e", 0, 0.7104, 0.25], ["Si", "8f", 0.1625, 0.3983, 0.1623]], "relaxed_in": "r²SCAN", "starting_structure": "a calculated one from the Alexandria database"}, "ground_state": {"method": "r²SCAN", "program": "our DFT code", "energy_above_hull_meV_per_atom": 7, "magnetic_order": "none"}, "run_times": {"this_property": ["Our DFT code, r²SCAN single point with Bader charges (20 atoms, 288 k-points): 23 s on 16 vCPUs (AMD EPYC)."]}}